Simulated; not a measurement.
{"formula": "Sr3IrO6", "space_group": "P2_1/c", "property": "altermagnetism and spin splitting", "method": {"name": "r²SCAN", "program": "dft", "known_error": "Its classing of a given order agreed with a second analysis for all 137 antiferromagnets in our tests, and r²SCAN overstated the largest splitting by 40% in the one metal that we set against photoemission (Yang et al., arXiv:2405.12575)."}, "notes": ["These values belong to the calculated collinear order, which may well not be the real one, and another order would have others.", "A mean splitting is over a k-mesh with points where symmetry allows no splitting, which in our tests made it typically 5% too low, and can hide most of a small one.", "The search can miss an order that alternates from cell to cell, which would be no altermagnet. In our tests on 166 altermagnets that such a search had put below all other sorts of order, a missed one cut that lead by over 25% in a quarter of them, and lay below the altermagnet in two.", "The remaining notes are on the crystal's structure and ground state.", "With spin–orbit coupling a gap in r²SCAN is usually too narrow, so it needn't be nearer the real one than the gap without.", "The magnetic orders were compared without spin–orbit coupling, which is strong on Ir, and can change which is lowest.", "r²SCAN can choose the wrong magnetic order, or give one to a crystal that really has none."], "caution": "The crystal's structure or ground state is in some doubt; see the notes after the results.", "values": {"is_altermagnet": true, "largest_spin_moment_within_a_sphere_μB": 1.19, "wave_type": "d", "mean_splitting_in_the_top_1_eV_of_filled_states_eV": 0.021, "mean_splitting_in_the_bottom_1_eV_of_empty_states_eV": 0.016, "largest_splitting_in_those_filled_states_eV": 0.121, "is_clearly_below_other_sorts_of_order": false, "best_other_order_less_best_altermagnet_meV_per_magnetic_atom": 0.3}, "structure": {"cell": {"a": 5.816, "b": 6.056, "c": 10.134, "beta": 124.64}, "sites": [["Sr", "2a", 0, 0, 0], ["Sr", "4e", 0.2627, 0.0537, 0.7476], ["Ir", "2d", 0.5, 0, 0.5], ["O", "4e", 0.1821, 0.0419, 0.2812], ["O", "4e", 0.2757, 0.6762, 0.0451], ["O", "4e", 0.3921, 0.2355, 0.0609]], "relaxed_in": "r²SCAN", "starting_structure": "a calculated one from the Open Quantum Materials Database"}, "ground_state": {"method": "r²SCAN", "program": "dft", "energy_above_hull_meV_per_atom": 14, "magnetic_order": "antiferromagnetic"}, "notes_on_the_results": {"notes": ["In the calculated order, spins are parallel out to 5.82 Å, and opposed in all of the Ir–Ir pairs at 5.90 Å and in all at 5.93 Å. The real crystal's pattern can be another.", "It is an altermagnet, of d-wave type. No translation or inversion takes one spin's atoms to the other's, but a twofold screw rotation does. So the two spins' bands are split, with a sign that changes across two surfaces through Γ. Of the orders that were searched, the best that isn't an altermagnet lies within 1 meV per Ir of it, which is too close to rank. That compares the best order of each sort on the structure and k-points of the search's rougher runs, and so leaves out what each gains by relaxing. Some planes of its magnetic atoms lie 4.9 Å apart, and with the spins reversed in every other period across those it would be no altermagnet. With no atom moved, that order lies 3.7 meV per Ir higher. The energy that is given for the best other order counts that one too.", "The splittings leave out spin–orbit coupling, and are between each band and the same band of the other spin at its k-point. The largest splitting found in the top 1 eV of the filled states is 0.12 eV, between −0.76 and −0.64 eV from the valence top, at a point near k = (0.22, 0.29, 0). Bands are paired in order of energy, which understates a splitting where they cross. Here k is in the reciprocal axes of the conventional cell. Spin–orbit coupling can quench or turn the moments of Ir, so the real order is unsure.", "The remaining notes are on the crystal's structure and ground state.", "The crystal lies 14 meV per atom above another structure of this formula, one built by analogy with a form of Sr₃WO₆, in space group P1.", "Without a U, the gap in r²SCAN of a compound with moments on an open d shell can be several times too narrow."]}, "run_times": {"this_property": ["r²SCAN single point, 2 runs (spin-polarised): 23 s (20 atoms, 64 k-points) and 53 s (40 atoms, 32 k-points) on 16 vCPUs."]}}